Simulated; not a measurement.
{"formula": "BaAgScS3", "space_group": "Pnma", "property": "point defect", "of": {"defect": "Sc on Ba's site"}, "method": {"name": "r²SCAN supercell at one k-point, searched from several starting structures in PBEsol, corrected for its size, and set against HSE06's band edges", "program": "VASP 6.6.1, with our DFT code for the band edges and the permittivity, and pydefect 0.10.1 for the correction"}, "notes": ["Charges from +2 to −1 were calculated, in a supercell of 72 atoms whose images lie 10.1 Å apart. There, at one mean-value k-point, away from Γ, VASP relaxed 14 defect structures with PBEsol, and then, with r²SCAN, the best at each charge that the defect held. A relaxation stops, often at its first step in the second functional, once it is predicted to gain under 4 meV more in the first or 8 meV in the second, and that gain is counted. One that runs out of steps may have up to 50 meV left. The size correction (after Kumagai and Oba) uses a static permittivity of 13 to 20 by axis.", "The remaining notes are on the crystal's structure and ground state.", "r²SCAN puts Cu's and Ag's filled d levels too high, so such a compound's gap is typically 0.6 to 1.1 eV too narrow, and can close."], "caution": "Some of these results are doubtful; see the notes after them.", "structure": {"cell": {"a": 13.721, "b": 4.006, "c": 10.132}, "sites": [["Ag", "4c", 0.0047, 0.25, 0.0959], ["Ba", "4c", 0.2651, 0.25, 0.5464], ["Sc", "4c", 0.4837, 0.25, 0.838], ["S", "4c", 0.1073, 0.25, 0.8612], ["S", "4c", 0.136, 0.25, 0.2666], ["S", "4c", 0.4097, 0.25, 0.0684]], "relaxed_in": "r²SCAN", "starting_structure": "a calculated one from the Open Quantum Materials Database"}, "values": {"host_band_gap_eV": 1.88, "stable_charges": [1, 0], "further_charges_may_be_stable": true, "transition_levels": [{"charges": "+1/0", "above_valence_band_eV": 1.62, "below_conduction_band_eV": 0.26, "kind": "electron localised at the defect"}], "formation_energy_with_fermi_level_at_valence_band_top_eV": {"+2": 0.96, "+1": 0.76, "0": 2.38}, "formation_energy_with_fermi_level_in_mid_gap_eV": 1.7, "growth_for_these_energies": {"favours_the_defect": "most", "chemical_potentials_from_elements_at_0_K_eV": {"Sc": -5.01, "Ba": -4.56}, "in_equilibrium_with": ["the phases into which the crystal would decompose, in its place", "elemental Ag", "solid BaAg₂S₂ from our own calculations", "solid Ba₃Sc₂S₆ from our own calculations", "solid BaAgSc₃S₆ from the Materials Project"]}, "opposite_growth": {"chemical_potentials_from_elements_at_0_K_eV": {"Sc": -5.52, "Ba": -4.89}, "in_equilibrium_with": ["the phases into which the crystal would decompose, in its place", "solid BaAg₂S₂ from our own calculations", "solid Ba₃Sc₂S₆ from our own calculations", "solid BaAgSc₃S₆ from the Materials Project", "solid Ba₂Ag₈S₇ from the Materials Project"], "adds_to_formation_energy_eV": 0.17}, "unpaired_electrons": {"+1": 0, "0": 1}, "capture_of_a_carrier": {"charge_before": 0, "captures": "hole", "zero_phonon_line_eV": 1.62, "relaxation_energy_eV": 0.3, "mean_phonon_energy_meV": 33, "huang_rhys_factor": 9.1, "classical_barrier_to_nonradiative_capture_eV": 1.45, "emission_peak_if_radiative_eV": 1.32, "emission_width_at_300_K_eV": 0.31}}, "ground_state": {"method": "r²SCAN", "program": "our DFT code", "energy_above_hull_meV_per_atom": 22, "magnetic_order": "none"}, "notes_on_the_results": {"notes": ["Aligned by the mean electrostatic potential, HSE06's valence-band top lies 0.40 eV below r²SCAN's, and its conduction-band bottom 0.23 eV above r²SCAN's, whose gap is 1.26 eV with the supercell's settings. Unless it is said below, a deep level stays put while those edges move, so its depth changes by that edge's shift.", "At the level (+1/0) the electron is localised on a pair of Sc that were 3.41 Å apart. Its energy is taken from the orbital that it fills, in the distorted cell with that orbital empty, since r²SCAN would spread it out, and moves with the conduction-band bottom from r²SCAN to HSE06. It isn't known whether the defect can turn negative, since no starting structure put a second electron into the first one's distortion.", "At a charge of +1, it has 5 S at 2.45 to 2.70 Å, where Ba had 7 S at 3.13 to 3.34 Å and 3 Ag at 3.59 to 3.77 Å (of which 3 Ag are now 4.19 to 4.75 Å away and 3 S are now 4.38 to 4.61 Å away), and lies 1.5 Å off the site. At a charge of 0 the defect has the localised electron. It is shared by two Sc, which close from 3.41 to 3.23 Å and hold 40% and 24% of its orbital.", "These energies put the crystal 22 meV per atom above its competing phases of other formulas, which is within the functional's error, so it is taken as level with them, which narrows the chemical potentials' range or fixes them.", "At a charge of 0 the defect can capture a hole from the valence-band top, which frees 1.62 eV. The atoms then move, by 1.7 amu^½ Å in mass-weighted distance, and give 0.30 eV to phonons, so the emission peaks at 1.32 eV. Of that relaxation, 0.14 eV is the correction for the cell's size, mostly for the ions' polarisation beyond it. The motion and its forces are only those within the cell. By the forces that set off that motion, the phonons' mean energy is 33 meV, and so the Huang–Rhys factor is 9.1. That makes the band 0.23 eV wide at half its height in the cold, and 0.31 eV at 300 K. The two states' parabolas cross 1.5 eV up, which is the classical barrier to capture without light. Any error in HSE06's gap passes into these energies. Stiff modes rule the phonons' mean energy, so the Huang–Rhys factor is a lower bound. In our tests in GaN, this method's emission peaks were 0.15 to 0.9 eV too low.", "Where Sc has a partly filled d or f shell, its levels are less sure, since r²SCAN misplaces such a shell. At a charge of −1 the extra electrons spread widely from each of the search's usual starting structures that settled in PBEsol, whose conduction band lies too low. So four distorted starting structures were relaxed again at a k-point where that band lies 0.44 eV higher. The lowest structure that kept those electrons localised wasn't the best at that charge back at the usual k-point. A DX centre isn't ruled out.", "At a charge of +2, where it isn't stable, the last carriers may be the band's own, which only so small a cell holds near the defect. Only the nearest neighbours are listed, so longer bonds may be left out."], "on_the_method": {"known_error": "This sort of defect wasn't checked systematically, but donors' levels deeper than 0.1 eV were 0.4 eV from measured ones on average, and anion vacancies' 0.6 eV; formation energies were 0.5 eV off for Schottky and Frenkel pairs, nearly all in halides, and a like calculation of neutral oxygen vacancies was 0.8 eV off."}}, "run_times": {"this_property": ["Our DFT code, r²SCAN single point (24 atoms, 20 k-points): 15 s on 4 vCPUs (Intel Xeon).", "Our DFT code, HSE06 single point (24 atoms, 32 k-points): 2.3 min on 32 vCPUs (Intel Xeon).", "Our DFT code, r²SCAN single point with band energies (24 atoms, 63 k-points, bands at 4 k-points): 12 s on 16 vCPUs (Intel Xeon).", "Our DFT code, r²SCAN DFPT Γ-point phonons, permittivity and Born charges with their ground state (24 atoms, 48 k-points, further k-points of its own for the field's response): 4.8 min on 16 vCPUs (Intel Xeon).", "pydefect, finite-size charge corrections, 18 runs: 1 to 3 s each on 4 vCPUs (AMD EPYC), summing to 35 s.", "Its runs, timed or not, include those on the perfect crystal, and any on an element, but not those behind its hull of competing phases."]}}